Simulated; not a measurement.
{"material": "amorphous SiO₂/largely crystalline HfO₂ with an oxide layer of 75% Dy and 25% Zr", "family": "dipole layers between amorphous silica and largely crystalline hafnia", "design": {"dopant": "Dy", "codopant": "Zr", "share": 25}, "added_cations_1e14_per_cm2": {"Dy": 5.44, "Zr": 1.81}, "method": "Learned potentials made this structure. NEP89 quenched the two films, and PET-MAD relaxed them, and then, with every mass set to 25 u, melted the middle of the stack at 5000 K, held it at 3200 K for 4.5 ps, cooled it to 1400 K in 9 ps and then to 100 K, and relaxed it. r²SCAN in our DFT code at 500 eV (PAW, Γ point, dipole correction) then relaxed it for up to 12 steps, towards 0.12 eV/Å. Atoms tagged 0 stayed where the potentials put them, and those tagged 2 moved as one body. The undoped stacks' and crystalline oxides' values were calculated beforehand in our DFT code, with the same PAW files. A threshold shift is the vacuum step of a blank, which is the same stack with a layer of HfO₂, less this stack's. The learned potential is poor for open 4f shells, so it melted Y in place of Dy, and only the DFT relaxation tells the two apart. There Dy is trivalent, with its 4f electrons held in the core, so their levels are left out of the gap.", "check_against_measurements": "This method missed its check: for six elements, differences between mean shifts were 0.32 V off, where 0.25 was allowed and predicting no change gives 0.44. That supports a large change's direction, and not its size. The other quantities are unchecked. Measured with Dy alone, in other stacks: about −0.25 V from a 1 nm cap, of which an unknown share reached the interface (Van Elshocht et al., Journal of Vacuum Science and Technology B 27, 209, 2009). No measured shift was compared for Zr.", "limits": "There is no silicon channel, gate metal or fixed charge, and the layer was put at the interface by hand. The potentials have no explicit long-range electrostatics. PET-MAD's energies favour large dipoles more than r²SCAN's do, so it probably exaggerates differences between layers. The slab's free faces can set its gap. The melt's height is fixed by an assumed volume for each oxide, which the added thickness mostly repeats.", "note": "This is one small glass. Its step scatters from glass to glass by 0.6 to 1.2 V, depending on the layer, so only the mean of many is a prediction. A state's shares are as our DFT code divides it among the atoms, and another division would give other shares.", "caution": "Some of these results are doubtful; see the notes after them.", "zero_of_the_shifts": "The blank only adds HfO₂ to HfO₂, which should shift nothing, yet its vacuum step lies 0.26 ± 0.05 V from that of the stack with no layer, for an unknown cause. So the zero of these shifts is unsure by about that much, and those from the blank were mostly more negative than the measured ones.", "threshold_shift_of_all_cells_V": {"mean": -0.361, "standard_error": 0.074, "cells": 127, "mean_from_the_stack_with_no_layer": -0.1}, "r2SCAN": {"vacuum_step_hafnia_less_silica_eV": -0.318, "slab_gap_eV": 4.5, "highest_filled_state_shares": {"O": 0.95, "Si": 0.0, "Hf": 0.05, "Dy": 0.0, "Zr": 0.0}, "lowest_empty_state_shares": {"O": 0.39, "Si": 0.0, "Hf": 0.6, "Dy": 0.0, "Zr": 0.0}, "threshold_shift_V": -0.229, "largest_force_left_eV_per_angstrom": 0.1, "dopants": {"Dy": {"effective_coordination_number": 5.12, "oxygen_bond_angstrom": 2.253, "share_of_its_oxygens_on_Si": 0.43, "share_of_its_oxygens_on_Hf": 0.64}, "Zr": {"effective_coordination_number": 4.55, "oxygen_bond_angstrom": 2.047, "share_of_its_oxygens_on_Si": 0.2, "share_of_its_oxygens_on_Hf": 0.5}}, "Si_O_Si_bridges": 41, "oxygens_on_one_Si": 14, "O_O_bonds": 0}, "structure_from_the_learned_potentials": {"cell_angstrom": [10.5, 10.5, 29.0], "elements": "O O Si Si O O O O O Si O O O Si Si Si O O Si O Si O O Si O Si O Si O O O O O O O Si Si O Si O Si Si Si O O O Si Si O Si O O O O Si O O Si O O O O O O Si O O O O O Si O Hf O O O O Hf Hf Hf O O O O O Hf O Hf O Hf O O O O Hf Hf O O Hf O O O Hf Hf Hf O O O O Hf O O Hf O O Hf Hf O O O O O O O O Hf O Hf O O O O Hf O O O Hf Hf O Hf O O Hf O O Dy O Zr O O O Dy O O Dy Dy Zr Dy O O O O Dy O O", "tags": "010111000101001111101011001110110110000000100001010000011011101101010011221212221111212121112222121211121222112221121122122111121112122122211212111111111111111111111", "positions_angstrom": [[4.548, 9.423, 6.157], [9.842, 3.555, 9.184], [1.286, 8.733, 8.766], [0.444, 2.447, 9.648], [3.003, 9.578, 12.421], [3.767, 0.29, 10.141], [8.358, 1.677, 8.328], [8.595, 7.397, 7.621], [8.01, 4.345, 7.433], [4.274, 6.47, 10.169], [7.079, 8.586, 5.668], [10.375, 1.329, 10.62], [4.397, 6.359, 8.544], [4.321, 5.8, 7.048], [6.095, 5.336, 12.486], [3.236, 9.439, 10.825], [8.93, 8.845, 9.816], [0.966, 1.037, 12.978], [7.514, 8.814, 15.788], [0.946, 1.65, 8.31], [9.34, 7.433, 9.082], [2.76, 8.645, 8.079], [5.962, 1.498, 9.581], [0.18, 8.556, 15.825], [8.089, 6.135, 5.442], [7.242, 4.876, 6.088], [7.148, 10.296, 11.396], [4.339, 1.719, 9.621], [2.596, 7.215, 13.6], [6.336, 0.711, 5.186], [7.742, 5.33, 12.376], [3.043, 5.486, 10.554], [6.229, 2.314, 7.225], [5.629, 3.799, 12.79], [6.308, 8.702, 14.731], [0.662, 1.818, 6.699], [0.393, 9.435, 6.092], [3.767, 2.085, 8.159], [6.037, 2.273, 5.627], [2.039, 2.406, 6.123], [8.977, 3.139, 7.896], [6.831, 1.205, 8.226], [10.055, 1.036, 12.194], [0.237, 0.528, 5.793], [6.647, 10.227, 7.604], [4.456, 2.57, 5.486], [3.451, 2.866, 6.742], [8.337, 9.276, 11.308], [1.895, 8.942, 5.65], [2.841, 3.961, 11.085], [9.952, 2.892, 6.614], [6.951, 3.549, 5.116], [3.434, 4.455, 7.024], [9.718, 8.455, 5.498], [8.378, 7.651, 6.034], [4.056, 2.949, 10.63], [1.563, 3.329, 10.368], [3.227, 8.516, 6.505], [9.678, 9.879, 12.118], [2.634, 4.078, 12.691], [9.11, 8.687, 15.37], [3.613, 6.975, 6.177], [10.254, 6.499, 12.519], [5.536, 5.954, 11.061], [6.135, 9.835, 6.107], [8.923, 6.272, 10.146], [0.512, 7.299, 8.943], [8.05, 7.86, 12.053], [0.296, 9.447, 7.705], [5.799, 5.492, 6.482], [8.783, 6.433, 11.783], [1.653, 9.219, 10.298], [1.496, 0.115, 22.354], [5.331, 8.869, 21.875], [8.874, 5.732, 19.01], [0.128, 0.119, 23.827], [9.743, 3.35, 19.018], [9.333, 1.865, 23.455], [1.496, 7.115, 22.353], [9.333, 8.864, 23.457], [7.472, 10.202, 16.697], [4.956, 1.476, 17.522], [1.373, 0.048, 20.233], [7.606, 3.787, 16.603], [5.376, 7.118, 23.833], [7.884, 3.89, 18.574], [8.188, 0.115, 23.883], [5.006, 5.209, 19.842], [2.608, 1.865, 22.071], [0.282, 5.199, 19.626], [2.815, 4.607, 15.363], [7.378, 7.375, 16.656], [0.129, 7.118, 23.828], [8.188, 3.616, 23.882], [4.08, 8.864, 23.458], [6.745, 7.115, 22.36], [0.786, 7.043, 15.736], [0.081, 5.371, 21.87], [2.591, 0.485, 14.033], [7.856, 1.866, 22.071], [1.431, 5.084, 17.986], [3.555, 9.701, 15.337], [3.97, 3.312, 14.137], [1.496, 3.615, 22.354], [4.581, 8.759, 19.752], [8.187, 7.114, 23.884], [5.376, 0.117, 23.832], [7.857, 5.366, 22.07], [6.34, 6.997, 20.327], [5.308, 1.842, 19.606], [7.859, 8.865, 22.071], [5.377, 3.617, 23.834], [4.08, 5.365, 23.46], [1.559, 1.846, 17.948], [4.151, 3.49, 19.477], [4.081, 1.864, 23.46], [7.754, 10.377, 18.715], [3.842, 6.75, 19.412], [0.082, 8.87, 21.871], [5.33, 5.37, 21.876], [0.953, 7.161, 19.924], [0.128, 3.617, 23.826], [2.936, 3.616, 23.882], [6.272, 5.411, 18.22], [8.79, 8.578, 19.192], [0.521, 1.86, 19.657], [6.651, 3.672, 20.216], [6.745, 0.114, 22.36], [4.097, 0.259, 19.687], [1.369, 3.631, 20.318], [6.663, 0.292, 20.301], [2.936, 0.115, 23.882], [6.498, 2.035, 16.307], [0.081, 1.87, 21.869], [2.609, 8.866, 22.067], [3.072, 8.889, 18.364], [9.332, 5.365, 23.456], [6.744, 3.616, 22.36], [5.33, 1.871, 21.876], [0.256, 9.052, 19.458], [8.82, 1.894, 12.665], [2.935, 7.115, 23.881], [7.436, 7.179, 18.688], [2.608, 5.366, 22.069], [7.265, 1.898, 18.371], [6.146, 5.524, 15.945], [6.666, 1.293, 14.577], [1.602, 3.5, 16.57], [5.558, 6.176, 13.784], [0.956, 9.464, 14.69], [4.105, 1.525, 13.252], [0.976, 8.474, 12.711], [9.63, 0.438, 19.147], [4.025, 8.047, 10.543], [1.199, 5.47, 14.104], [3.15, 0.34, 17.428], [4.328, 7.963, 14.526], [6.687, 1.611, 12.544], [6.154, 8.868, 18.578], [0.537, 8.955, 17.404], [0.234, 3.952, 15.388], [2.672, 1.962, 15.422], [2.489, 7.0, 17.506], [5.269, 3.531, 15.627], [4.313, 6.924, 16.177]]}, "structure_after_r2SCAN": {"cell_angstrom": [10.5, 10.5, 29.0], "elements": "O O Si Si O O O O O Si O O O Si Si Si O O Si O Si O O Si O Si O Si O O O O O O O Si Si O Si O Si Si Si O O O Si Si O Si O O O O Si O O Si O O O O O O Si O O O O O Si O Hf O O O O Hf Hf Hf O O O O O Hf O Hf O Hf O O O O Hf Hf O O Hf O O O Hf Hf Hf O O O O Hf O O Hf O O Hf Hf O O O O O O O O Hf O Hf O O O O Hf O O O Hf Hf O Hf O O Hf O O Dy O Zr O O O Dy O O Dy Dy Zr Dy O O O O Dy O O", "tags": "010111000101001111101011001110110110000000100001010000011011101101010011221212221111212121112222121211121222112221121122122111121112122122211212111111111111111111111", "positions_angstrom": [[4.548, 9.423, 6.157], [9.823, 3.532, 9.199], [1.286, 8.733, 8.766], [0.454, 2.446, 9.648], [3.054, 9.503, 12.366], [3.783, 0.277, 10.1], [8.358, 1.677, 8.328], [8.595, 7.397, 7.621], [8.01, 4.345, 7.433], [4.311, 6.458, 10.156], [7.079, 8.586, 5.668], [10.474, 1.295, 10.617], [4.397, 6.359, 8.544], [4.321, 5.8, 7.048], [6.147, 5.239, 12.38], [3.276, 9.415, 10.778], [8.978, 8.819, 9.805], [1.015, 1.031, 12.983], [7.618, 8.635, 15.579], [0.946, 1.65, 8.31], [9.35, 7.411, 9.071], [2.76, 8.645, 8.079], [5.973, 1.504, 9.585], [0.254, 8.432, 15.663], [8.089, 6.135, 5.442], [7.242, 4.876, 6.088], [7.195, 10.221, 11.329], [4.346, 1.716, 9.611], [2.687, 7.096, 13.468], [6.336, 0.711, 5.186], [7.792, 5.251, 12.298], [3.064, 5.503, 10.553], [6.229, 2.314, 7.225], [5.685, 3.707, 12.662], [6.396, 8.551, 14.543], [0.662, 1.818, 6.699], [0.393, 9.435, 6.092], [3.767, 2.085, 8.159], [6.037, 2.273, 5.627], [2.039, 2.406, 6.123], [8.977, 3.139, 7.896], [6.831, 1.205, 8.226], [10.121, 0.981, 12.184], [0.237, 0.528, 5.793], [6.647, 10.227, 7.604], [4.456, 2.57, 5.486], [3.451, 2.866, 6.742], [8.406, 9.226, 11.305], [1.895, 8.942, 5.65], [2.852, 3.967, 11.038], [9.952, 2.892, 6.614], [6.951, 3.549, 5.116], [3.434, 4.455, 7.024], [9.718, 8.455, 5.498], [8.378, 7.651, 6.034], [4.063, 2.963, 10.585], [1.568, 3.378, 10.302], [3.227, 8.516, 6.505], [9.75, 9.831, 12.094], [2.66, 4.019, 12.637], [9.206, 8.531, 15.129], [3.613, 6.975, 6.177], [10.318, 6.382, 12.426], [5.598, 5.902, 10.972], [6.135, 9.835, 6.107], [8.92, 6.227, 10.092], [0.512, 7.299, 8.943], [8.14, 7.802, 12.04], [0.296, 9.447, 7.705], [5.799, 5.492, 6.482], [8.834, 6.366, 11.732], [1.681, 9.199, 10.287], [1.559, -0.093, 22.132], [5.394, 8.661, 21.653], [8.946, 5.532, 18.81], [0.191, -0.089, 23.605], [9.836, 3.154, 18.76], [9.396, 1.657, 23.232], [1.558, 6.907, 22.131], [9.396, 8.656, 23.235], [7.596, 10.01, 16.493], [5.038, 1.284, 17.317], [1.464, -0.143, 20.012], [7.703, 3.612, 16.386], [5.439, 6.91, 23.611], [7.976, 3.698, 18.353], [8.251, -0.093, 23.661], [5.099, 5.0, 19.62], [2.671, 1.657, 21.848], [0.344, 5.011, 19.43], [2.863, 4.5, 15.289], [7.508, 7.19, 16.433], [0.192, 6.91, 23.606], [8.251, 3.408, 23.659], [4.143, 8.656, 23.236], [6.808, 6.907, 22.137], [0.857, 6.923, 15.55], [0.144, 5.163, 21.648], [2.66, 0.383, 13.946], [7.919, 1.658, 21.849], [1.492, 4.933, 17.806], [3.622, 9.574, 15.232], [4.003, 3.199, 14.048], [1.558, 3.407, 22.132], [4.682, 8.541, 19.538], [8.25, 6.906, 23.662], [5.439, -0.091, 23.61], [7.92, 5.158, 21.848], [6.409, 6.809, 20.102], [5.404, 1.643, 19.387], [7.922, 8.657, 21.849], [5.44, 3.409, 23.611], [4.143, 5.157, 23.237], [1.624, 1.645, 17.762], [4.244, 3.287, 19.249], [4.144, 1.656, 23.238], [7.842, 10.174, 18.506], [3.938, 6.528, 19.172], [0.144, 8.662, 21.649], [5.393, 5.162, 21.654], [1.031, 6.959, 19.745], [0.191, 3.409, 23.604], [2.998, 3.408, 23.659], [6.368, 5.221, 18.001], [8.87, 8.373, 18.973], [0.576, 1.659, 19.46], [6.737, 3.468, 19.995], [6.808, -0.094, 22.138], [4.201, 0.049, 19.457], [1.426, 3.43, 20.101], [6.737, 0.072, 20.08], [2.999, -0.093, 23.66], [6.571, 1.867, 16.122], [0.144, 1.662, 21.646], [2.672, 8.658, 21.845], [3.111, 8.676, 18.219], [9.395, 5.157, 23.234], [6.807, 3.408, 22.137], [5.392, 1.663, 21.653], [0.332, 8.854, 19.285], [8.866, 1.85, 12.591], [2.998, 6.907, 23.658], [7.522, 6.986, 18.471], [2.671, 5.158, 21.847], [7.355, 1.701, 18.16], [6.247, 5.357, 15.766], [6.7, 1.107, 14.402], [1.645, 3.332, 16.449], [5.597, 6.059, 13.667], [1.044, 9.36, 14.558], [4.14, 1.441, 13.111], [1.055, 8.323, 12.637], [9.689, 0.233, 19.001], [4.089, 8.041, 10.493], [1.237, 5.322, 14.012], [3.212, 0.142, 17.316], [4.412, 7.85, 14.401], [6.746, 1.567, 12.409], [6.226, 8.66, 18.333], [0.593, 8.825, 17.226], [0.278, 3.814, 15.272], [2.768, 1.866, 15.302], [2.588, 6.804, 17.305], [5.337, 3.377, 15.488], [4.423, 6.786, 16.027]]}, "notes_on_the_results": {"known_limit": "Where our DFT code holds a lanthanide's 4f shell in the core, it uses pslibrary's PAW files with an added f projector. That projector was set by agreement with VASP, so a repeat in VASP isn't wholly independent. "}, "run_times": ["melt and quench of 2 cells with the learned potential PET-MAD, 64 runs (165 atoms): 3,005 to 5,240 s each on 4 vCPUs (AMD EPYC).", "r²SCAN relaxation in our DFT code, 128 runs (165 atoms): 149 to 958 s each on 16 vCPUs (AMD EPYC, Intel Xeon).", "HSE06 single point in our DFT code, 4 runs (165 atoms): 611 to 1,019 s each on 16 vCPUs (AMD EPYC, Intel Xeon)."]}